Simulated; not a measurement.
{"formula": "LiScS2", "space_group": "R-3m", "property": "relaxed structure and formation energy", "method": {"name": "r²SCAN", "program": "dft", "known_error": "On compounds other than oxides and halides in our tests, it missed measured formation enthalpies by 0.06 eV per atom and volumes by 1.6% on average. Its competing phases and elements may have used one too. Put on one zero, their energies agreed within 0.13 meV per atom in nine of ten, but about one magnetic run in fifty ended in another state."}, "notes": ["A learned potential took the relaxation's first steps, and DFT finished it. No distortion of lower symmetry was looked for, except any that an order of spins or orbitals brings, so the crystal may be unstable against one.", "The hull is built from a list of measured and predicted phases of these elements, in the same method. Most of those were relaxed by a learned potential and then loosely by DFT, which in a few left the potential's cell as it was.", "In our tests the cohesive energies of 22 transition metals missed by 0.4 eV per atom on average, and a compound carries its elements' errors in proportion.", "The formation energy is relative to bcc Li, hcp Sc (ferromagnetic in r²SCAN, unlike the real metal; the moments lower that metal by about 40 meV per Sc atom) and orthorhombic S₈.", "Our list of phases has no other structure of this formula, so none was compared.", "The gap in r²SCAN is typically 20 to 30% too narrow, by our tests."], "values": {"formation_energy_eV_per_atom": -2.023, "energy_above_hull_meV_per_atom": 0, "cohesive_energy_eV_per_atom": 4.9, "band_gap_eV": 1.87, "gap_is_direct": false, "least_direct_gap_eV": 2.79, "density_g_per_cm3": 2.69, "volume_Å3_per_atom": 17.92, "magnetic_order": "none", "dimensions_of_bonding": 3, "is_polar": false, "nearest_neighbours_Å": {"Sc–S": 2.58, "Li–S": 2.65}, "neighbours": {"Li": "6 S at 2.65 Å [LiS₆ octahedron]", "Sc": "6 S at 2.58 Å [ScS₆ octahedron]", "S": "3 Sc at 2.58 Å and 3 Li at 2.65 Å"}, "shortest_distances_of_other_pairs_Å": {"Li–Li": 3.69, "Sc–Sc": 3.69, "Li–Sc": 3.71}, "lowest_mixture_of_other_formulas": [{"formula": "Sc2S3", "space_group": "Fddd", "share_of_atoms": 0.625, "formation_energy_eV_per_atom": -2.197, "structure_is_from": "the Materials Project"}, {"formula": "Li2S", "space_group": "Fm-3m", "share_of_atoms": 0.375, "formation_energy_eV_per_atom": -1.511, "structure_is_from": "the Materials Project"}], "energy_above_that_mixture_meV_per_atom": -84}, "structure": {"cell": {"a": 3.691, "c": 18.228}, "sites": [["Li", "3a", 0, 0, 0], ["Sc", "3b", 0, 0, 0.5], ["S", "6c", 0, 0, 0.2466]], "relaxed_in": "r²SCAN", "before_relaxation": {"source": "a calculated one from the Materials Project", "space_group": "R-3m", "cell": {"a": 3.691, "c": 18.147}, "sites": [["Li", "3a", 0, 0, 0], ["Sc", "3b", 0, 0, 0.5], ["S", "6c", 0, 0, 0.2472]]}}, "notes_on_the_results": {"notes": ["Through its 6 S, Li shares edges with 6 Li and 6 Sc, and corners with 6 Sc. Through its 6 S, Sc shares edges with 6 Li and 6 Sc, and corners with 6 Li.", "The relaxed crystal is itself among the listed phases, one from the Materials Project, and the Materials Project or the COD lists a sample in its space group.", "No moments survive from a start with parallel spins.", "The band gap is indirect, from Γ to the zone-boundary point k = (0, 0.5, 1). The least direct gap lies at Γ. Here k is in the reciprocal axes of the conventional cell."]}, "run_times": {"relaxation_and_ground_state": ["r²SCAN single point, 2 runs (4 atoms): 4 s (500 k-points) and 5 s (108 k-points, spin-polarised) on 4 vCPUs (AMD EPYC).", "r²SCAN relaxation (4 atoms, 108 k-points, 5 steps): 6 s on 4 vCPUs (AMD EPYC).", "r²SCAN single point with band energies, 2 runs (4 atoms, 108 k-points): 4 s (bands at 8 k-points) and 6 s (bands at 98 k-points) on 4 vCPUs (AMD EPYC).", "Together these used 1.7 vCPU-minutes."]}}